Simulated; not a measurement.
{"formula": "RuOF", "space_group": "P4_2/m", "property": "effective masses", "method": {"name": "r²SCAN without spin–orbit coupling or phonons, as the bare bands' conductivity masses, averaged over each edge's carriers at 300 K", "program": "The DFT code and BoltzTraP2 26.3.1"}, "notes": ["A carrier's mass is the harmonic mean over directions.", "The distance to the next band is the least at one k-point, among the states within 0.1 eV of the edge.", "The moments are held in their order, which a real crystal may have lost at 300 K. Another order, even of nearly the same energy, can halve or double a heavy mass.", "The remaining notes are on the crystal's structure and ground state.", "r²SCAN can choose the wrong magnetic order, or give one to a crystal that really has none."], "caution": "Some of these results are doubtful; see the notes after them.", "values": {"electron_mass_mₑ": 8.8, "electron_masses_by_direction_mₑ": {"in the ab plane": 7.9, "along c": 12}, "electron_density_of_states_mass_mₑ": 8.4, "effective_density_of_conduction_states_at_300_K_per_cm3": 6.1e+20, "distance_to_the_next_conduction_band_of_its_spin_eV": 0.0, "hole_mass_mₑ": 4.5, "hole_masses_by_direction_mₑ": {"in the ab plane": 9.2, "along c": 2.2}, "hole_density_of_states_mass_mₑ": 9.1, "effective_density_of_valence_states_at_300_K_per_cm3": 6.9e+20, "distance_to_the_next_valence_band_of_its_spin_eV": 0.0}, "structure": {"cell": {"a": 6.662, "c": 3.118}, "sites": [["Ru", "4j", 0.2281, 0.2352, 0], ["O", "4j", 0.244, 0.9524, 0], ["F", "4j", 0.247, 0.5524, 0]], "relaxed_in": "r²SCAN", "starting_structure": "a calculated one from the Alexandria database"}, "ground_state": {"method": "r²SCAN", "program": "dft", "energy_above_hull_meV_per_atom": 72, "magnetic_order": "antiferromagnetic"}, "notes_on_the_results": {"notes": ["HSE06 puts a band edge in another valley, so the masses may differ from these.", "The gap of these bands, 0.35 eV, is well under HSE06's, 1.78, so their edges may be other states than the real ones, or have other shapes.", "The magnetic cell is twice as large as the crystal's primitive cell. That folds the bands, so the next band can be the same one, brought from another wavevector.", "The remaining notes are on the crystal's structure and ground state.", "Without a U, the gap in r²SCAN of a compound with moments on an open d shell can be several times too narrow.", "The ground state leaves out spin–orbit coupling, which is strong on Ru, and can change or remove the moments, and with them the order and any gap."], "on_the_method": {"known_error": "We have no test on magnets or on bands as narrow as its electrons' and holes', whose masses depend strongly on the functional, and whose real carriers often hop as small polarons."}}, "run_times": {"this_property": ["r²SCAN single point with band energies, 6 runs (24 atoms, 320 k-points, spin-polarised): from 16 s (bands at 1 k-point) to 63 s (bands at 320 k-points) on 16 vCPUs (AMD EPYC), summing to 4.4 min.", "BoltzTraP2, band interpolation and Boltzmann transport (24 atoms, 16 bands, 434 irreducible k-points): 9 s on 4 vCPUs (AMD EPYC).", "Together these used 71 vCPU-minutes."]}}